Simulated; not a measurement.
{"formula": "La3In5O12", "space_group": "Ia-3d", "property": "lattice thermal conductivity", "of": {"temperature_K": 600}, "method": {"name": "the phonons' Boltzmann equation with three-phonon, four-phonon and isotope scattering, and wave-like tunnelling between branches, on forces from r²SCAN", "program": "The DFT code, phono3py 4.13 and FourPhonon 1.3, with our own scripts for the force constants", "known_error": "Our test against measurement left out runs that failed such a check."}, "notes": ["The crystal is taken as perfectly ordered, and any mixing of its elements on one kind of site, as in a solid solution, would usually lower the conductivity, and greatly if their masses differ widely.", "An element's sites are numbered in the order in which the structure lists them.", "Wavevectors q are in the reciprocal axes of the conventional cell.", "The remaining notes are on the crystal's structure and ground state.", "The gap in r²SCAN is typically 20 to 30% too narrow, by our tests."], "caution": "Some of these results are doubtful; see the notes after them.", "values": {"conductivity_W_per_m_K": null}, "structure": {"cell": {"a": 13.368}, "sites": [["La", "24c", 0.125, 0, 0.25], ["In", "16a", 0, 0, 0], ["In", "24d", 0.375, 0, 0.25], ["O", "96h", 0.0242, 0.0587, 0.6503]], "relaxed_in": "r²SCAN", "starting_structure": "a calculated one from the Alexandria database"}, "ground_state": {"method": "r²SCAN", "program": "dft", "energy_above_hull_meV_per_atom": 46, "magnetic_order": "none"}, "notes_on_the_results": {"notes": ["The conductivity isn't settled, since the mesh of phonons is too coarse for it.", "The solution itself came to 2.35 W/(m K), as a mean over directions. That and the figures below may be far off, and count as no values. The force constants were fitted to the forces in 18 randomly displaced supercells, with Born charges found by perturbation theory with r²SCAN.", "The heat capacity is 2.63 MJ/(m³ K). In displacements as large as classical thermal motion's, the cubic forces are 25% of the harmonic ones. The strongest bonds set that figure, which says little of a loosely held atom. Over all the modes, most of which carry little heat, the phonons' widths are on average 5.5% of their frequencies. Four-phonon collisions make 7% of the scattering of those that carry the heat.", "Half of the heat is carried by phonons below 38 cm⁻¹, and nine tenths below 113, in a spectrum that reaches 652. Half is carried by free paths of over 40 nm, in modes that hold 0.34% of the heat capacity. Half is carried by phonons that are faster than 2.6 km/s, and half by those that live longer than 11 ps. These medians follow whichever modes still carry the heat, so more scattering can raise them.", "By frequency, in steps of 20 cm⁻¹ from zero, the shares of the heat are 10, 49, 16, 10, 3, 2, 2, 2 and 1%, with 5% above 180. By branch, counted from the lowest at each wavevector, the first 6 carry 28, 29, 16, 2, 4 and 1%, and the other 234 together 19%.", "These are the 8 modes with the largest shares of the heat on this mesh of 125 wavevectors, each with its number of equivalent wavevectors, its frequency, speed and lifetime, and their joint share: branch 2 at q = (1/5, 1/5, 0), ×12, 20 cm⁻¹, 2.8 km/s, 40 ps, 12.3%; branch 3 at q = (1/5, 1/5, 0), ×12, 39 cm⁻¹, 5.4 km/s, 10 ps, 11.8%; branch 1 at q = (1/5, 1/5, 0), ×12, 20 cm⁻¹, 2.8 km/s, 32 ps, 9.5%; branch 1 at q = (2/5, 1/5, 1/5), ×24, 34 cm⁻¹, 2.6 km/s, 19 ps, 7.5%; branch 2 at q = (2/5, 1/5, 1/5), ×24, 34 cm⁻¹, 2.7 km/s, 15 ps, 6.4%; branch 1 at q = (3/5, 1/5, 0), ×24, 42 cm⁻¹, 2.3 km/s, 13 ps, 3.5%; branch 1 at q = (2/5, 0, 0), ×6, 28 cm⁻¹, 2.6 km/s, 31 ps, 3.4%; branch 2 at q = (2/5, 0, 0), ×6, 28 cm⁻¹, 2.6 km/s, 31 ps, 3.4%. The modes nearest Γ also stand for the longer waves that the mesh misses, so their shares, and those of the lowest frequencies, depend on the mesh.", "It would be 5% higher without four-phonon scattering, 9% higher with one isotope of each element, and the same by relaxation times. Tunnelling between modes gives 35% of it, or 0.82 W/(m K), which is left out of the shares of the heat above. Our own correction for the longest sound waves, which phono3py's mesh samples poorly, gives 12% of the conductivity. In grains of 100 nm, whose walls scatter every phonon, it is 1.86 W/(m K), or 79% as much. That includes 0.82 W/(m K) of tunnelling, which was calculated again with the walls' scattering added to the modes' widths. Of the heat in those grains, tunnelling aside, half is carried below 42 cm⁻¹ and nine tenths below 145, and the lowest three branches carry 63%. Tunnelling isn't calculated again for the mean values without four-phonon scattering and with one isotope of each element, but is held at 0.82 W/(m K).", "By the fitted force constants, the lowest optical mode at Γ is 68 cm⁻¹, with 81% of its kinetic energy on In (51% on In2 and 30% on In1) and 11% on O; and the lowest mode of the waves that double the cell, at N, is 46 cm⁻¹, moving the atoms mostly across the wavevector, with 56% of its kinetic energy on In (35% on In2 and 21% on In1), 31% on La and 14% on O. A mode can be low because its atoms are heavy, so these shares needn't show which atom is held most loosely.", "At 600 K its phonons are strongly damped. Heat then also shifts their frequencies, which is left out, and can change the value by a third or more.", "A separate calculation of its harmonic spectrum, by frozen waves, found no imaginary mode at its own wavevectors."]}, "run_times": {"this_property": ["Drawing of randomly displaced supercells: 7 s on 4 vCPUs (AMD EPYC).", "r²SCAN single point, 22 runs: from 39 s (240 atoms, 2 k-points) to 3.1 min (400 atoms, 2 k-points) on 16 vCPUs, summing to 32 min.", "r²SCAN DFPT permittivity and Born charges with their ground state (80 atoms, 3×3×3 k-mesh, further k-points of its own for the field's response): 92 s on 16 vCPUs (Intel Xeon).", "phono3py and FourPhonon, phonon Boltzmann transport with three-phonon scattering and randomly sampled four-phonon processes, after a fit of force constants to given forces (80 atoms, 125 three-phonon q-points): 11 min on 32 vCPUs (Intel Xeon).", "Together these used 15 vCPU-hours."]}}